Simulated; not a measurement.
{"formula": "Ba6ZnRu2O12", "space_group": "C2/m", "property": "Mössbauer parameters", "of": {"nucleus": "99Ru"}, "method": {"name": "r²SCAN", "program": "dft", "known_error": "In our tests its isomer shifts missed 11 measured ones by 0.06 mm/s on average, of a range of 1.9."}, "notes": ["The parameters are for atoms at rest. Velocities are for the γ ray of 89.4 keV. The coupling is eQVzz, for the excited level's tabulated quadrupole moment Q of +231 mb (Stone, IAEA, INDC(NDS)-0833, 2021).", "The hyperfine field rests on the calculated magnetic order, leaves out its orbital and dipolar parts, which can be as large, and isn't given as a value. In our tests on two oxides, with parallel spins, it was 0.9 and 2.9 times the measured one.", "The isomer shift is against Ru metal, from the density at the nucleus by a straight line that is fitted to the measured shifts of 11 sites. Four of those are complex ions, which we calculated in salts of our own choice. We haven't compared this nucleus's calculated couplings with measured ones.", "The gradients are those of the magnetic state, whose order, uneven filling of the orbitals or slight distortion can give a site a gradient or an asymmetry that the structure's symmetry forbids.", "The gradient at Ru depends on how its open d shell is filled, which spin–orbit coupling, left out here, can change. In our tests on four salts of Fe with nearly degenerate d orbitals, the splittings were mostly 1.6 to 3 times too large.", "The remaining notes are on the crystal's structure and ground state.", "r²SCAN can choose the wrong magnetic order, or give one to a crystal that really has none."], "caution": "The crystal's structure or ground state is in some doubt; see the notes after the results.", "values": {"sites": {"Ru": {"isomer_shift_mm_per_s": 0.01, "quadrupole_coupling_mm_per_s": -0.25, "Vzz_1e21_V_per_m2": -3.28, "asymmetry": 0.26, "Vzz_axis": "towards a neighbouring O", "contact_hyperfine_field_T": null}}}, "structure": {"cell": {"a": 17.32, "b": 5.772, "c": 7.17, "beta": 113.69}, "sites": [["Ba", "4i", 0.1146, 0, 0.7084], ["Ba", "4i", 0.2102, 0, 0.2874], ["Ba", "4i", 0.4523, 0, 0.7168], ["Zn", "2a", 0, 0, 0], ["Ru", "4i", 0.3319, 0, 0.0011], ["O", "4e", 0.25, 0.25, 0], ["O", "4i", 0.0513, 0, 0.3056], ["O", "4i", 0.2804, 0, 0.6978], ["O", "4i", 0.3807, 0, 0.304], ["O", "8j", 0.0904, 0.2678, 0.9992]], "relaxed_in": "r²SCAN", "starting_structure": "a guess, made by putting other elements into another crystal's structure, and relaxing or resizing it with learned potentials"}, "ground_state": {"method": "r²SCAN", "program": "dft", "energy_above_hull_meV_per_atom": 0, "magnetic_order": "antiferromagnetic"}, "notes_on_the_results": {"notes": ["At Ru the calculation gives a contact hyperfine field of size 46.1 T.", "By Löwdin's projections, Ru's d orbitals hold 6.02 electrons, and dxy + dx²−y² − (dxz + dyz)/2 − dz² is −0.04, with z along the axis of Vzz. These counts move charge from anions to cations, so they compare only between sites with like neighbours, and to about 0.03 electron. A positive imbalance makes Vzz more positive, but uneven p orbitals, which aren't counted, often outweigh it.", "The remaining notes are on the crystal's structure and ground state.", "Without a U, the gap in r²SCAN of a compound with moments on an open d shell can be several times too narrow.", "The ground state leaves out spin–orbit coupling, which is strong on Ru, and can change or remove the moments, and with them the order and any gap."]}, "run_times": {"this_property": ["r²SCAN single point with electric field gradients (21 atoms, 128 k-points, spin-polarised): 50 s on 16 vCPUs (AMD EPYC).", "r²SCAN single point (21 atoms, 128 k-points, spin-polarised): 61 s on 16 vCPUs (AMD EPYC).", "Together these used 30 vCPU-minutes."]}}